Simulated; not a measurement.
{"formula": "C10H6BrN3S", "space_group": "P-1", "property": "band gap", "method": {"name": "HSE06, without phonons or spin–orbit coupling, but for the values that name the coupling", "program": "dft", "known_error": ""}, "notes": ["HSE06's band edges were sought on its k-mesh, at points where the ground state's bands lie at or near their edges, and where its own levels pointed to a narrower gap. So a place that symmetry doesn't fix is usually taken from those bands, and is only rough.", "Coordinates of k are in the reciprocal axes of the conventional cell."], "values": {"band_gap_eV": 3.23, "gap_type": "indirect", "valence_top_at": "zone-boundary point k = (0.5, 0.5, 0)", "conduction_bottom_at": "Γ", "least_direct_gap_eV": 3.29, "least_direct_gap_at": "near k = (0.13, 0.34, 0.1)", "band_gap_with_spin_orbit_eV": 3.22}, "structure": {"cell": {"a": 6.657, "b": 8.08, "c": 9.369, "alpha": 86, "beta": 89.17, "gamma": 76.94}, "sites": [["C", "2i", 0.0061, 0.2907, 0.4595], ["C", "2i", 0.0916, 0.4933, 0.7827], ["C", "2i", 0.1151, 0.4391, 0.2583], ["C", "2i", 0.1414, 0.0899, 0.6714], ["C", "2i", 0.1691, 0.3323, 0.3805], ["C", "2i", 0.2009, 0.6438, 0.5812], ["C", "2i", 0.2524, 0.5324, 0.7025], ["C", "2i", 0.3203, 0.894, 0.863], ["C", "2i", 0.3502, 0.0747, 0.6664], ["C", "2i", 0.4537, 0.9607, 0.7774], ["H", "2i", 0.1239, 0.4077, 0.8782], ["H", "2i", 0.2366, 0.4729, 0.1921], ["H", "2i", 0.3291, 0.2872, 0.4113], ["H", "2i", 0.4126, 0.4792, 0.7299], ["H", "2i", 0.3813, 0.0688, 0.207], ["H", "2i", 0.4291, 0.1434, 0.5897], ["N", "2i", 0.0088, 0.8109, 0.4192], ["N", "2i", 0.211, 0.8073, 0.3898], ["N", "2i", 0.3255, 0.7083, 0.4853], ["S", "2i", 0.0659, 0.9685, 0.813], ["Br", "2i", 0.3888, 0.7347, 0.0188]], "relaxed_in": "r²SCAN+rVV10", "starting_structure": "a measured one from the Crystallography Open Database"}, "ground_state": {"method": "r²SCAN+rVV10", "program": "dft", "energy_above_hull_meV_per_atom": 370, "band_gap_eV": 2.5, "magnetic_order": "none"}, "notes_on_the_results": {"notes": ["The gap with spin–orbit coupling is HSE06's, less the 0.01 eV that the coupling takes from the gap in r²SCAN on this structure.", "The remaining notes are on the crystal's structure and ground state.", "Its volume ends 6% smaller than in the measured structure from which it began. The calculation leaves out thermal and zero-point expansion."]}, "run_times": {"this_property": ["HSE06 single point with band energies (42 atoms, 24 k-points, bands at 8 k-points): 30 s on 32 vCPUs (AMD EPYC).", "r²SCAN single point, 2 runs (42 atoms): 6 s (24 k-points) and 22 s (80 k-points) on 16 vCPUs (AMD EPYC).", "r²SCAN single point with band energies, 2 runs (42 atoms, 24 k-points): 14 s (bands at 61 k-points) and 22 s (bands at 107 k-points) on 16 vCPUs.", "r²SCAN+SOC single point with band energies (42 atoms, 24 k-points, with a search for the band edges over many further k-points): 17 s on 16 vCPUs (AMD EPYC).", "Together these used 38 vCPU-minutes.", "Of these, the runs added for a study of the band edges with spin–orbit coupling (methods run: r²SCAN, r²SCAN+SOC) used 22 vCPU-minutes.", "A calculation may also rest on runs that weren't added for it."]}}